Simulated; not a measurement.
{"formula": "LaMg3Ag4", "space_group": "R-3m", "property": "electric field gradients and quadrupole couplings", "method": {"name": "r²SCAN", "program": "dft", "known_error": "In our tests on 74 crystals, 83 quadrupole couplings of various elements lay typically 10% from the measured ones, and within 25% four times in five, though small ones can be far off."}, "notes": ["The gradients are for atoms at rest. Vzz is the tensor's principal value of largest size. A coupling is the size of eQVzz/h, for the isotope's tabulated quadrupole moment Q (Stone, IAEA, INDC(NDS)-0833, 2021). A site's number counts its element's sites in the structure's order."], "caution": "Some of these results are doubtful; see the notes after them.", "structure": {"cell": {"a": 4.698, "c": 26.891}, "sites": [["La", "3a", 0, 0, 0], ["Mg", "3b", 0, 0, 0.5], ["Mg", "6c", 0, 0, 0.2383], ["Ag", "6c", 0, 0, 0.1282], ["Ag", "6c", 0, 0, 0.3997]], "relaxed_in": "r²SCAN", "starting_structure": "a calculated one from the Alexandria database"}, "values": {"sites": {"La": {"Vzz_1e21_V_per_m2": -2.65, "asymmetry": 0.0, "Vzz_axis": "along c (towards a neighbouring Ag)", "isotope": "139La", "quadrupole_coupling_size_MHz": 13.2, "highest_NQR_line_MHz": 2.83}, "Mg1": {"Vzz_1e21_V_per_m2": 0.16, "asymmetry": 0.0, "isotope": "25Mg", "quadrupole_coupling_size_MHz": 0.768, "highest_NQR_line_MHz": 0.231}, "Mg2": {"Vzz_1e21_V_per_m2": 0.96, "asymmetry": 0.0, "isotope": "25Mg", "quadrupole_coupling_size_MHz": 4.61, "highest_NQR_line_MHz": 1.38}, "Ag1": {"Vzz_1e21_V_per_m2": 1.56, "asymmetry": 0.0}, "Ag2": {"Vzz_1e21_V_per_m2": 3.28, "asymmetry": 0.0}}}, "ground_state": {"method": "r²SCAN", "program": "dft", "energy_above_hull_meV_per_atom": 53, "magnetic_order": "none"}, "notes_on_the_results": {"notes": ["At Mg1, Mg2, Ag1 and Ag2, a coarser mesh of k-points may change the gradient by up to a quarter, or by 0.04 × 10²¹ V/m² where it is small."]}, "run_times": {"this_property": ["r²SCAN single point with electric field gradients, 2 runs (8 atoms): 9 s (1,323 k-points) and 16 s (2,700 k-points) on 16 vCPUs (AMD EPYC)."]}}